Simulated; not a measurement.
{"formula": "YMgAg4", "space_group": "C2/m", "property": "electric field gradients and quadrupole couplings", "method": {"name": "r²SCAN", "program": "dft", "known_error": "In our tests on 74 crystals, 83 quadrupole couplings of various elements lay typically 10% from the measured ones, and within 25% four times in five, though small ones can be far off."}, "notes": ["The gradients are for atoms at rest. Vzz is the tensor's principal value of largest size. A coupling is the size of eQVzz/h, for the isotope's tabulated quadrupole moment Q (Stone, IAEA, INDC(NDS)-0833, 2021). A site's number counts its element's sites in the structure's order."], "caution": "Some of these results are doubtful; see the notes after them.", "structure": {"cell": {"a": 9.639, "b": 3.723, "c": 6.978, "beta": 109.56}, "sites": [["Y", "2a", 0, 0, 0], ["Mg", "2c", 0, 0, 0.5], ["Ag", "4i", 0.3318, 0, 0.1877], ["Ag", "4i", 0.3342, 0, 0.6505]], "relaxed_in": "r²SCAN", "starting_structure": "a calculated one from the Alexandria database"}, "values": {"sites": {"Y": {"Vzz_1e21_V_per_m2": 2.9, "asymmetry": 0.51}, "Mg": {"Vzz_1e21_V_per_m2": -0.56, "asymmetry": 0.04, "Vzz_axis": "at 43° to its shortest bond (to Ag)", "isotope": "25Mg", "quadrupole_coupling_size_MHz": 2.69, "highest_NQR_line_MHz": 0.805}, "Ag1": {"Vzz_1e21_V_per_m2": -1.94, "asymmetry": 0.84}, "Ag2": {"Vzz_1e21_V_per_m2": -3.13, "asymmetry": 0.38}}}, "ground_state": {"method": "r²SCAN", "program": "dft", "energy_above_hull_meV_per_atom": 53, "magnetic_order": "none"}, "notes_on_the_results": {"notes": ["At Y, Ag1 and Ag2, a coarser mesh of k-points may change the gradient by up to a quarter, or by 0.04 × 10²¹ V/m² where it is small.", "Where the asymmetry is near 1, Vzz's sign and axis say little.", "The remaining notes are on the crystal's structure and ground state.", "Another structure of this formula, one built by analogy with a form of YMgCu₄, in space group F-43m, lies 10 meV per atom below the crystal."]}, "run_times": {"this_property": ["r²SCAN single point with electric field gradients, 2 runs (6 atoms): 13 s (1,728 k-points) and 29 s (3,388 k-points) on 16 vCPUs (AMD EPYC)."]}}